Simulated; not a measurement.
{"material": "Ru(0001) on LaPO₄(001) (monazite structure)", "family": "metal films on oxides and halides", "design": {"metal": "Ru(0001)", "substrate": "LaPO4(001)"}, "interface": "Ru(0001) on LaPO₄(001) (monazite structure)", "metal_structure": "hcp", "model": "A clean film on a clean face, at 0 K. It is strained to a common cell with at least six of its atoms to a layer, and never to a smaller one or a multiple of that, even where the two lattices match, so it usually meets the face at many different sites. The work of adhesion is the work to part them, or twice the metal's surface energy if that is less. The contact angle follows from it by the Young–Dupré equation.", "method": "r²SCAN+rVV10 with PAW at 450 eV, in the DFT code. The learned potential PET-MAD searched for the face's reconstruction and the film's placing, and DFT relaxed the lowest that it found, with the ceramic's lower half held and the film's outer layers rigid. There is no dipole correction. Each material's crystal and surface energy, and an insulator's band edges, were calculated once beforehand, and aren't among this design's timed runs.", "check_against_measurements": {"summary": "The work of adhesion was compared with published wetting, mostly read at second hand (Harding 1970, Ogino 1973, Li 1992, Gladkikh 2015, and others). Nearly all is of liquid drops, whose works were divided by 0.78, the median ratio of the liquids' measured tensions to the calculated surface energies. On 46 pairs, changes were 0.73 J/m² off, against 0.84 for predicting none, but changes of substrate alone were no better than predicting none, and Fe, Co and Ni on silica came out about 1 J/m² too low. So the least change is supported only for a change of metal. A single contact angle, fitted to all pairs, does better, at 0.60. Pairs that reacted in the laboratory were left out, though some are allowed here, such as Ti on MgO. The angle was not scored, and the height and the barrier are unchecked. Three pairs that were found later, on Y₂O₃ and BaTiO₃, were missed by 0.4 to 0.6 J/m², and leave those figures nearly as they are. Only 16 of the listed crystals were compared, so the rest are unchecked, as are films of Sb, Bi and compounds.", "properties": {"work of adhesion": {"bar": "missed, with an error in a change of 0.73 J/m² where at most 0.45 was allowed, and 73% of signs right where 80% were needed", "least_change_taken_as_resolved": "0.8 J/m²"}}, "failed": {"a work of adhesion's change between two substrates": "an error in a change of 0.68 J/m², against a bar of 0.45 and 0.60 for predicting no change"}}, "work_of_adhesion_J_per_m2": 1.05, "work_to_part_J_per_m2": 1.05, "work_to_part_before_sides_relax_J_per_m2": 1.33, "work_to_part_by_PET_MAD_J_per_m2": 0.57, "given_back_as_sides_relax_J_per_m2": {"film": 0.05, "ceramic": 0.23}, "contact_angle_degrees": 132, "metal_surface_energy_J_per_m2": 3.24, "ceramic_surface_energy_mean_of_both_faces_J_per_m2": 0.88, "first_layer_above_highest_ceramic_atom_angstrom": 1.93, "first_layer_to_nearest_ceramic_atom": {"Ru–O": {"least_angstrom": 2.08, "mean_angstrom": 2.85, "film_atoms": 14, "film_atoms_near_the_least": 5, "near_means_within_angstrom": 0.35}, "Ru–P": {"least_angstrom": 3.16, "mean_angstrom": 3.75, "film_atoms": 14, "film_atoms_near_the_least": 3, "near_means_within_angstrom": 0.35}, "Ru–La": {"least_angstrom": 3.15, "mean_angstrom": 3.76, "film_atoms": 14, "film_atoms_near_the_least": 2, "near_means_within_angstrom": 0.35}}, "in_the_top_angstrom_of_a_cell_of_the_bare_face": "3 O and 1 P", "area_angstrom2": 91.8, "film_principal_strains": [0.0511, -0.0091], "angle_as_laid_between_film_shortest_in_plane_bond_and_face_shortest_repeat_degrees": 10.3, "k_mesh": [4, 2, 1], "electron_barrier_with_HSE06_edges_eV": 3.22, "ceramic_HSE06_gap_on_its_mesh_eV": 7.56, "barrier_range_over_the_middle_atoms_eV": 0.33, "barrier_definition": "The bulk's HSE06 conduction edge, lined up on the electrostatic potential at the slab's middle atoms, less the slab's r²SCAN+rVV10 Fermi level. The range is the span of those atoms' line-ups. That span is between single sites of a thin, relaxed slab, and isn't the mean's error. In 173 test designs the innermost atoms alone moved the mean by at most about 0.25 eV.", "bulk_HSE06_and_r2SCAN_edges_seconds_on_16_CPUs": 391, "crystals": ["LaPO₄ is indexed in P21/c, with a = 6.492 Å, b = 7.067 Å, c = 8.277 Å, β = 126.6°, as DFT relaxed it. It started from the Crystallography Open Database's entry 9001647, which PET-MAD relaxed first."], "structure_relaxed_by_PET_MAD": {"cell_angstrom": [[0.0, 7.067, 0.0], [-12.985, 0.0, 0.0], [0.0, 0.0, 32.004]], "elements": ["O", "O", "O", "O", "O", "O", "P", "P", "La", "La", "O", "O", "O", "O", "La", "La", "P", "P", "O", "O", "O", "O", "O", "O", "O", "O", "O", "O", "O", "O", "P", "P", "La", "La", "O", "O", "O", "O", "La", "La", "P", "P", "O", "O", "O", "O", "O", "O", "O", "O", "O", "O", "O", "O", "P", "P", "La", "La", "O", "O", "O", "O", "La", "La", "P", "P", "O", "O", "O", "O", "O", "O", "O", "O", "O", "O", "O", "O", "P", "P", "La", "La", "O", "O", "O", "O", "La", "La", "P", "P", "O", "O", "O", "O", "O", "O", "Ru", "Ru", "Ru", "Ru", "Ru", "Ru", "Ru", "Ru", "Ru", "Ru", "Ru", "Ru", "Ru", "Ru", "Ru", "Ru", "Ru", "Ru", "Ru", "Ru", "Ru", "Ru", "Ru", "Ru", "Ru", "Ru", "Ru", "Ru", "Ru", "Ru", "Ru", "Ru", "Ru", "Ru", "Ru", "Ru", "Ru", "Ru", "Ru", "Ru", "Ru", "Ru", "Ru", "Ru", "Ru", "Ru", "Ru", "Ru", "Ru", "Ru", "Ru", "Ru", "Ru", "Ru", "Ru", "Ru"], "positions_angstrom": [[-2.747, 4.569, 5.5], [-9.239, 4.569, 5.5], [-4.834, 5.979, 6.173], [-11.326, 5.979, 6.173], [-2.872, 1.461, 6.116], [-9.364, 1.461, 6.116], [-3.884, 4.799, 6.497], [-10.376, 4.799, 6.497], [-0.722, 4.774, 6.806], [-7.214, 4.774, 6.806], [-0.865, 0.094, 6.893], [-7.358, 0.094, 6.893], [-4.889, 3.61, 6.661], [-11.381, 3.61, 6.661], [-5.006, 1.177, 7.192], [-11.499, 1.177, 7.192], [-1.877, 1.218, 7.222], [-8.37, 1.218, 7.222], [-3.092, 5.051, 7.824], [-9.584, 5.051, 7.824], [-0.953, 2.432, 7.559], [-7.445, 2.432, 7.559], [-2.699, 0.913, 8.509], [-9.191, 0.913, 8.509], [-5.349, 6.437, 8.881], [-11.841, 6.437, 8.881], [-0.707, 4.799, 9.354], [-7.199, 4.799, 9.354], [-5.318, 2.118, 9.42], [-11.81, 2.118, 9.42], [-6.325, 5.946, 9.961], [-12.818, 5.946, 9.961], [-3.127, 5.952, 10.063], [-9.619, 5.952, 10.063], [-3.387, 3.492, 10.309], [-9.879, 3.492, 10.309], [-0.832, 7.02, 10.408], [-7.325, 7.02, 10.408], [-1.141, 2.402, 10.437], [-7.633, 2.402, 10.437], [-4.416, 2.398, 10.63], [-10.909, 2.398, 10.63], [-5.423, 5.467, 11.097], [-11.915, 5.467, 11.097], [-3.589, 1.175, 11.101], [-10.082, 1.175, 11.101], [-5.395, 2.762, 11.758], [-11.887, 2.762, 11.758], [-1.349, 4.312, 12.13], [-7.852, 4.307, 12.109], [-3.192, 5.879, 12.778], [-9.701, 5.864, 12.766], [-1.345, 1.546, 12.784], [-7.84, 1.535, 12.748], [-2.326, 4.683, 13.263], [-8.824, 4.672, 13.246], [-5.612, 4.661, 13.393], [-12.104, 4.663, 13.4], [-5.918, 0.052, 13.529], [-12.438, 0.062, 13.597], [-3.341, 3.577, 13.599], [-9.83, 3.561, 13.592], [-3.639, 1.11, 13.752], [-10.148, 1.096, 13.734], [-0.46, 1.168, 13.973], [-6.937, 1.138, 13.913], [-1.423, 5.02, 14.457], [-7.913, 5.023, 14.426], [-6.097, 2.328, 14.462], [-12.594, 2.357, 14.503], [-1.457, 0.748, 15.072], [-7.909, 0.684, 15.014], [-3.949, 6.178, 15.492], [-10.47, 6.124, 15.466], [-5.785, 4.721, 16.365], [-12.263, 4.727, 16.505], [-3.802, 2.017, 15.986], [-10.303, 1.961, 15.982], [-4.853, 5.914, 16.716], [-11.392, 6.0, 16.698], [-1.688, 5.947, 16.784], [-8.159, 5.927, 16.758], [-1.892, 3.45, 16.943], [-8.417, 3.479, 16.793], [-5.838, 7.066, 16.987], [-12.434, 7.13, 16.798], [-6.178, 2.374, 17.07], [-12.616, 2.403, 17.182], [-2.982, 2.396, 17.219], [-9.36, 2.313, 17.133], [-3.875, 5.688, 17.877], [-10.464, 6.01, 17.918], [-2.258, 1.173, 17.838], [-8.437, 1.162, 17.577], [-4.098, 2.959, 18.123], [-10.369, 2.699, 18.233], [-13.671, 6.119, 20.2], [-15.449, 8.143, 20.133], [-18.362, 7.625, 20.204], [-21.067, 7.156, 20.191], [-23.837, 6.556, 20.117], [-14.513, 10.688, 20.192], [-17.378, 10.147, 20.176], [-20.127, 9.672, 20.208], [-23.003, 9.209, 20.239], [-12.76, 8.654, 20.228], [-16.487, 5.631, 20.108], [-19.299, 12.197, 20.19], [-21.932, 11.679, 20.216], [-24.889, 11.161, 20.24], [-12.361, 7.09, 22.233], [-14.284, 9.111, 22.242], [-17.036, 8.624, 22.202], [-19.819, 8.117, 22.254], [-22.647, 7.608, 22.214], [-13.36, 11.656, 22.256], [-16.124, 11.162, 22.199], [-18.907, 10.645, 22.229], [-21.673, 10.127, 22.252], [-24.484, 9.63, 22.264], [-15.237, 6.604, 22.194], [-17.95, 6.092, 22.228], [-20.77, 5.608, 22.232], [-23.529, 12.167, 22.236], [-13.659, 6.121, 24.376], [-15.514, 8.14, 24.376], [-18.297, 7.635, 24.376], [-21.079, 7.13, 24.376], [-23.862, 6.625, 24.376], [-14.587, 10.664, 24.376], [-17.369, 10.159, 24.376], [-20.152, 9.654, 24.376], [-22.934, 9.149, 24.376], [-12.732, 8.644, 24.376], [-16.442, 5.616, 24.376], [-19.224, 12.178, 24.376], [-22.007, 11.673, 24.376], [-24.789, 11.168, 24.376], [-12.423, 7.13, 26.504], [-14.278, 9.149, 26.504], [-17.06, 8.644, 26.504], [-19.842, 8.14, 26.504], [-22.625, 7.635, 26.504], [-13.35, 11.673, 26.504], [-16.133, 11.168, 26.504], [-18.915, 10.664, 26.504], [-21.698, 10.159, 26.504], [-24.48, 9.654, 26.504], [-15.205, 6.625, 26.504], [-17.988, 6.121, 26.504], [-20.77, 5.616, 26.504], [-23.552, 12.178, 26.504]]}, "structure_relaxed_by_DFT": {"cell_angstrom": [[0.0, 7.067, 0.0], [-12.985, 0.0, 0.0], [0.0, 0.0, 32.004]], "elements": ["O", "O", "O", "O", "O", "O", "P", "P", "La", "La", "O", "O", "O", "O", "La", "La", "P", "P", "O", "O", "O", "O", "O", "O", "O", "O", "O", "O", "O", "O", "P", "P", "La", "La", "O", "O", "O", "O", "La", "La", "P", "P", "O", "O", "O", "O", "O", "O", "O", "O", "O", "O", "O", "O", "P", "P", "La", "La", "O", "O", "O", "O", "La", "La", "P", "P", "O", "O", "O", "O", "O", "O", "O", "O", "O", "O", "O", "O", "P", "P", "La", "La", "O", "O", "O", "O", "La", "La", "P", "P", "O", "O", "O", "O", "O", "O", "Ru", "Ru", "Ru", "Ru", "Ru", "Ru", "Ru", "Ru", "Ru", "Ru", "Ru", "Ru", "Ru", "Ru", "Ru", "Ru", "Ru", "Ru", "Ru", "Ru", "Ru", "Ru", "Ru", "Ru", "Ru", "Ru", "Ru", "Ru", "Ru", "Ru", "Ru", "Ru", "Ru", "Ru", "Ru", "Ru", "Ru", "Ru", "Ru", "Ru", "Ru", "Ru", "Ru", "Ru", "Ru", "Ru", "Ru", "Ru", "Ru", "Ru", "Ru", "Ru", "Ru", "Ru", "Ru", "Ru"], "positions_angstrom": [[-2.747, 4.569, 5.5], [-9.239, 4.569, 5.5], [-4.834, 5.979, 6.173], [-11.326, 5.979, 6.173], [-2.872, 1.461, 6.116], [-9.364, 1.461, 6.116], [-3.884, 4.799, 6.497], [-10.376, 4.799, 6.497], [-0.722, 4.774, 6.806], [-7.214, 4.774, 6.806], [-0.865, 0.094, 6.893], [-7.358, 0.094, 6.893], [-4.889, 3.61, 6.661], [-11.381, 3.61, 6.661], [-5.006, 1.177, 7.192], [-11.499, 1.177, 7.192], [-1.877, 1.218, 7.222], [-8.37, 1.218, 7.222], [-3.092, 5.051, 7.824], [-9.584, 5.051, 7.824], [-0.953, 2.432, 7.559], [-7.445, 2.432, 7.559], [-2.699, 0.913, 8.509], [-9.191, 0.913, 8.509], [-5.349, 6.437, 8.881], [-11.841, 6.437, 8.881], [-0.707, 4.799, 9.354], [-7.199, 4.799, 9.354], [-5.318, 2.118, 9.42], [-11.81, 2.118, 9.42], [-6.325, 5.946, 9.961], [-12.818, 5.946, 9.961], [-3.127, 5.952, 10.063], [-9.619, 5.952, 10.063], [-3.387, 3.492, 10.309], [-9.879, 3.492, 10.309], [-0.832, 7.02, 10.408], [-7.325, 7.02, 10.408], [-1.141, 2.402, 10.437], [-7.633, 2.402, 10.437], [-4.416, 2.398, 10.63], [-10.909, 2.398, 10.63], [-5.423, 5.467, 11.097], [-11.915, 5.467, 11.097], [-3.589, 1.175, 11.101], [-10.082, 1.175, 11.101], [-5.395, 2.762, 11.758], [-11.887, 2.762, 11.758], [-1.346, 4.317, 12.103], [-7.846, 4.306, 12.083], [-3.184, 5.889, 12.756], [-9.69, 5.873, 12.736], [-1.351, 1.547, 12.747], [-7.853, 1.535, 12.715], [-2.321, 4.69, 13.238], [-8.816, 4.681, 13.221], [-5.608, 4.676, 13.392], [-12.104, 4.666, 13.411], [-5.918, 0.07, 13.506], [-12.439, 0.062, 13.56], [-3.338, 3.585, 13.568], [-9.818, 3.571, 13.579], [-3.635, 1.12, 13.75], [-10.15, 1.103, 13.737], [-0.456, 1.172, 13.933], [-6.936, 1.16, 13.877], [-1.419, 5.024, 14.435], [-7.899, 5.045, 14.395], [-6.096, 2.36, 14.403], [-12.582, 2.36, 14.447], [-1.446, 0.764, 15.046], [-7.896, 0.724, 14.999], [-3.956, 6.206, 15.464], [-10.454, 6.131, 15.412], [-5.794, 4.756, 16.329], [-12.239, 4.692, 16.396], [-3.824, 2.051, 15.942], [-10.328, 1.942, 15.982], [-4.853, 5.94, 16.695], [-11.379, 5.962, 16.641], [-1.69, 5.943, 16.743], [-8.168, 5.95, 16.692], [-1.912, 3.454, 16.926], [-8.444, 3.492, 16.729], [-5.828, 7.092, 16.998], [-12.421, 7.087, 16.764], [-6.198, 2.402, 17.01], [-12.628, 2.368, 17.137], [-3.008, 2.404, 17.185], [-9.38, 2.337, 17.116], [-3.875, 5.68, 17.848], [-10.452, 5.927, 17.862], [-2.303, 1.168, 17.791], [-8.466, 1.184, 17.581], [-4.122, 2.949, 18.101], [-10.375, 2.764, 18.217], [-13.633, 6.111, 20.148], [-15.438, 8.131, 20.104], [-18.385, 7.604, 20.155], [-21.057, 7.153, 20.143], [-23.868, 6.553, 20.094], [-14.504, 10.692, 20.155], [-17.371, 10.124, 20.157], [-20.103, 9.674, 20.172], [-22.995, 9.188, 20.209], [-12.778, 8.634, 20.182], [-16.488, 5.612, 20.088], [-19.314, 12.18, 20.15], [-21.944, 11.666, 20.184], [-24.886, 11.152, 20.187], [-12.395, 7.092, 22.189], [-14.268, 9.114, 22.181], [-17.051, 8.6, 22.153], [-19.818, 8.109, 22.188], [-22.632, 7.595, 22.16], [-13.347, 11.651, 22.176], [-16.128, 11.143, 22.156], [-18.907, 10.635, 22.18], [-21.675, 10.121, 22.196], [-24.488, 9.615, 22.202], [-15.199, 6.59, 22.135], [-17.968, 6.084, 22.178], [-20.763, 5.6, 22.157], [-23.545, 12.146, 22.187], [-13.662, 6.113, 24.272], [-15.516, 8.132, 24.272], [-18.299, 7.628, 24.272], [-21.081, 7.123, 24.272], [-23.864, 6.618, 24.272], [-14.589, 10.656, 24.272], [-17.371, 10.151, 24.272], [-20.154, 9.647, 24.272], [-22.936, 9.142, 24.272], [-12.734, 8.637, 24.272], [-16.444, 5.608, 24.272], [-19.226, 12.171, 24.272], [-22.009, 11.666, 24.272], [-24.791, 11.161, 24.272], [-12.425, 7.123, 26.4], [-14.28, 9.142, 26.4], [-17.062, 8.637, 26.4], [-19.845, 8.132, 26.4], [-22.627, 7.628, 26.4], [-13.352, 11.666, 26.4], [-16.135, 11.161, 26.4], [-18.917, 10.656, 26.4], [-21.7, 10.151, 26.4], [-24.482, 9.647, 26.4], [-15.207, 6.618, 26.4], [-17.99, 6.113, 26.4], [-20.772, 5.608, 26.4], [-23.555, 12.171, 26.4]]}, "run_times": ["search of a film's placings with PET-MAD (152 atoms): 136 s on 16 vCPUs (AMD EPYC).", "r²SCAN+rVV10 relaxation of a slab, 5 runs (56 to 152 atoms): 55 to 515 s each on 16 vCPUs (AMD EPYC).", "r²SCAN+rVV10 levels of a slab (152 atoms): 91 s on 16 vCPUs (AMD EPYC)."]}